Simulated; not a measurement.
{"formula": "La2TiVS6", "space_group": "P2_1/c", "property": "infrared spectrum", "method": {"name": "r²SCAN, from the harmonic vibrations at Γ and the Born charges, with those charges from Berry phases, and with the electronic permittivity in PBEsol+U (U = 2.4 eV on V)", "program": "dft", "known_error": "In our tests of r²SCAN on 200 measured infrared and Raman lines of 41 crystals, half of the frequencies were within 1.6% and nine in ten within 7%, soft ones worst, but no intensity was compared with a measurement; none of those tests was on a magnet."}, "notes": ["By symmetry, the optical modes are 12Ag + 12Bg, seen in Raman spectra alone; and 17Au + 16Bu, seen in infrared spectra alone.", "Only a few kinds of bond are examined in naming a mode's motion, so it may also stretch others.", "The lines are at their harmonic, transverse frequencies. Stability away from Γ wasn't calculated. Intensities are areas, averaged over directions and for a mole of the formula as it's written. A relative one has the largest as 100, and is null where symmetry forbids the line. Brackets give the direction of the field that is absorbed. Only the main shares of the kinetic energy are given.", "The remaining notes are on the crystal's structure and ground state.", "r²SCAN can choose the wrong magnetic order, or give one to a crystal that really has none."], "caution": "Some of these results are doubtful; see the notes after them.", "values": {"infrared_active_lines": 33, "strongest_line_cm-1": 176, "its_intensity_km_per_mol": 1320, "total_intensity_km_per_mol": 10254, "highest_polar_longitudinal_frequency_cm-1": 372, "lines": [{"frequency_cm-1": 56, "symmetry": "Au (∥ b)", "relative_intensity": 8, "raman_active": false, "kinetic_energy": "La 63%, Ti 21%"}, {"frequency_cm-1": 73, "symmetry": "Bg", "relative_intensity": null, "raman_active": true, "kinetic_energy": "La 92%"}, {"frequency_cm-1": 73, "symmetry": "Au (∥ b)", "relative_intensity": 0, "raman_active": false, "kinetic_energy": "La 82%"}, {"frequency_cm-1": 78, "symmetry": "Bu (⊥ b)", "relative_intensity": 0, "raman_active": false, "kinetic_energy": "La 65%, Ti 21%"}, {"frequency_cm-1": 82, "symmetry": "Ag", "relative_intensity": null, "raman_active": true, "kinetic_energy": "La 91%"}, {"frequency_cm-1": 91, "symmetry": "Ag", "relative_intensity": null, "raman_active": true, "kinetic_energy": "La 97%"}, {"frequency_cm-1": 95, "symmetry": "Ag", "relative_intensity": null, "raman_active": true, "kinetic_energy": "La 89%"}, {"frequency_cm-1": 104, "symmetry": "Bu (⊥ b)", "relative_intensity": 5, "raman_active": false, "kinetic_energy": "La 39%, Ti 24%, V 20%"}, {"frequency_cm-1": 106, "symmetry": "Au (∥ b)", "relative_intensity": 8, "raman_active": false, "kinetic_energy": "S 30%, Ti 29%, V 23%"}, {"frequency_cm-1": 111, "symmetry": "Bg", "relative_intensity": null, "raman_active": true, "kinetic_energy": "La 81%, S 19%"}, {"frequency_cm-1": 113, "symmetry": "Bu (⊥ b)", "relative_intensity": 3, "raman_active": false, "kinetic_energy": "V 34%, La 25%, Ti 21%"}, {"frequency_cm-1": 115, "symmetry": "Bg", "relative_intensity": null, "raman_active": true, "kinetic_energy": "La 90%"}, {"frequency_cm-1": 122, "symmetry": "Bu (⊥ b)", "relative_intensity": 31, "raman_active": false, "kinetic_energy": "S 36%, La 29%, V 18%"}, {"frequency_cm-1": 129, "symmetry": "Au (∥ b)", "relative_intensity": 4, "raman_active": false, "kinetic_energy": "S 34%, V 28%, La 23%"}, {"frequency_cm-1": 138, "symmetry": "Au (∥ b)", "relative_intensity": 0, "raman_active": false, "kinetic_energy": "V 43%, S 25%, La 17%"}, {"frequency_cm-1": 149, "symmetry": "Bu (⊥ b)", "relative_intensity": 94, "raman_active": false, "kinetic_energy": "S 65%, Ti 29%", "motion": "stretches Ti–S"}, {"frequency_cm-1": 154, "symmetry": "Au (∥ b)", "relative_intensity": 86, "raman_active": false, "kinetic_energy": "S 57%, Ti 33%"}, {"frequency_cm-1": 158, "symmetry": "Ag", "relative_intensity": null, "raman_active": true, "kinetic_energy": "S 93%"}, {"frequency_cm-1": 169, "symmetry": "Bg", "relative_intensity": null, "raman_active": true, "kinetic_energy": "S 91%"}, {"frequency_cm-1": 169, "symmetry": "Au (∥ b)", "relative_intensity": 4, "raman_active": false, "kinetic_energy": "S 74%, V 17%"}, {"frequency_cm-1": 176, "symmetry": "Bu (⊥ b)", "relative_intensity": 100, "raman_active": false, "kinetic_energy": "S 58%, Ti 30%"}, {"frequency_cm-1": 181, "symmetry": "Bg", "relative_intensity": null, "raman_active": true, "kinetic_energy": "S 97%"}, {"frequency_cm-1": 181, "symmetry": "Bu (⊥ b)", "relative_intensity": 23, "raman_active": false, "kinetic_energy": "S 60%, V 34%"}, {"frequency_cm-1": 183, "symmetry": "Au (∥ b)", "relative_intensity": 16, "raman_active": false, "kinetic_energy": "S 64%, V 24%"}, {"frequency_cm-1": 184, "symmetry": "Ag", "relative_intensity": null, "raman_active": true, "kinetic_energy": "S 99%"}, {"frequency_cm-1": 191, "symmetry": "Au (∥ b)", "relative_intensity": 15, "raman_active": false, "kinetic_energy": "Ti 38%, S 26%, V 24%"}, {"frequency_cm-1": 194, "symmetry": "Bu (⊥ b)", "relative_intensity": 4, "raman_active": false, "kinetic_energy": "S 66%, V 28%"}, {"frequency_cm-1": 196, "symmetry": "Ag", "relative_intensity": null, "raman_active": true, "kinetic_energy": "S 99%"}, {"frequency_cm-1": 200, "symmetry": "Bu (⊥ b)", "relative_intensity": 17, "raman_active": false, "kinetic_energy": "V 43%, Ti 38%"}, {"frequency_cm-1": 202, "symmetry": "Bg", "relative_intensity": null, "raman_active": true, "kinetic_energy": "S 92%"}, {"frequency_cm-1": 207, "symmetry": "Au (∥ b)", "relative_intensity": 3, "raman_active": false, "kinetic_energy": "S 42%, V 35%, Ti 23%"}, {"frequency_cm-1": 210, "symmetry": "Au (∥ b)", "relative_intensity": 23, "raman_active": false, "kinetic_energy": "S 50%, V 25%, Ti 19%"}, {"frequency_cm-1": 213, "symmetry": "Bg", "relative_intensity": null, "raman_active": true, "kinetic_energy": "S 92%"}, {"frequency_cm-1": 214, "symmetry": "Au (∥ b)", "relative_intensity": 32, "raman_active": false, "kinetic_energy": "S 60%, Ti 21%"}, {"frequency_cm-1": 221, "symmetry": "Bu (⊥ b)", "relative_intensity": 43, "raman_active": false, "kinetic_energy": "S 71%, V 15%"}, {"frequency_cm-1": 224, "symmetry": "Bu (⊥ b)", "relative_intensity": 29, "raman_active": false, "kinetic_energy": "S 54%, V 32%"}, {"frequency_cm-1": 227, "symmetry": "Ag", "relative_intensity": null, "raman_active": true, "kinetic_energy": "S 92%"}, {"frequency_cm-1": 244, "symmetry": "Au (∥ b)", "relative_intensity": 58, "raman_active": false, "kinetic_energy": "S 72%"}, {"frequency_cm-1": 247, "symmetry": "Bu (⊥ b)", "relative_intensity": 41, "raman_active": false, "kinetic_energy": "Ti 50%, V 24%"}, {"frequency_cm-1": 248, "symmetry": "Ag", "relative_intensity": null, "raman_active": true, "kinetic_energy": "S 98%"}, {"frequency_cm-1": 254, "symmetry": "Ag", "relative_intensity": null, "raman_active": true, "kinetic_energy": "S 96%"}, {"frequency_cm-1": 257, "symmetry": "Bg", "relative_intensity": null, "raman_active": true, "kinetic_energy": "S 97%"}, {"frequency_cm-1": 267, "symmetry": "Bu (⊥ b)", "relative_intensity": 11, "raman_active": false, "kinetic_energy": "S 91%"}, {"frequency_cm-1": 274, "symmetry": "Bg", "relative_intensity": null, "raman_active": true, "kinetic_energy": "S 99%"}, {"frequency_cm-1": 278, "symmetry": "Au (∥ b)", "relative_intensity": 4, "raman_active": false, "kinetic_energy": "S 60%, V 19%, Ti 19%"}, {"frequency_cm-1": 279, "symmetry": "Bu (⊥ b)", "relative_intensity": 2, "raman_active": false, "kinetic_energy": "S 86%", "motion": "stretches V–S and Ti–S"}, {"frequency_cm-1": 280, "symmetry": "Ag", "relative_intensity": null, "raman_active": true, "kinetic_energy": "S 100%"}, {"frequency_cm-1": 284, "symmetry": "Au (∥ b)", "relative_intensity": 0, "raman_active": false, "kinetic_energy": "S 86%", "motion": "stretches V–S and Ti–S"}, {"frequency_cm-1": 286, "symmetry": "Bg", "relative_intensity": null, "raman_active": true, "kinetic_energy": "S 97%"}, {"frequency_cm-1": 286, "symmetry": "Ag", "relative_intensity": null, "raman_active": true, "kinetic_energy": "S 99%", "motion": "stretches V–S and Ti–S"}, {"frequency_cm-1": 292, "symmetry": "Au (∥ b)", "relative_intensity": 18, "raman_active": false, "kinetic_energy": "S 92%", "motion": "stretches V–S and Ti–S"}, {"frequency_cm-1": 297, "symmetry": "Bu (⊥ b)", "relative_intensity": 18, "raman_active": false, "kinetic_energy": "S 90%", "motion": "stretches V–S and Ti–S"}, {"frequency_cm-1": 316, "symmetry": "Bg", "relative_intensity": null, "raman_active": true, "kinetic_energy": "S 100%", "motion": "stretches V–S and Ti–S"}, {"frequency_cm-1": 326, "symmetry": "Au (∥ b)", "relative_intensity": 0, "raman_active": false, "kinetic_energy": "S 71%, Ti 19%", "motion": "stretches Ti–S and V–S"}, {"frequency_cm-1": 327, "symmetry": "Bu (⊥ b)", "relative_intensity": 76, "raman_active": false, "kinetic_energy": "S 78%", "motion": "stretches V–S and Ti–S"}, {"frequency_cm-1": 343, "symmetry": "Bg", "relative_intensity": null, "raman_active": true, "kinetic_energy": "S 99%", "motion": "stretches Ti–S and V–S"}, {"frequency_cm-1": 352, "symmetry": "Ag", "relative_intensity": null, "raman_active": true, "kinetic_energy": "S 100%", "motion": "stretches Ti–S and V–S"}]}, "structure": {"cell": {"a": 6.416, "b": 7.034, "c": 11.297, "beta": 124.05}, "sites": [["La", "4e", 0.2847, 0.0948, 0.7507], ["Ti", "2a", 0, 0, 0], ["V", "2d", 0.5, 0, 0.5], ["S", "4e", 0.1471, 0.0169, 0.2482], ["S", "4e", 0.2302, 0.6957, 0.0494], ["S", "4e", 0.3631, 0.1885, 0.0488]], "relaxed_in": "r²SCAN", "starting_structure": "a calculated one from the Alexandria database"}, "ground_state": {"method": "r²SCAN", "program": "dft", "energy_above_hull_meV_per_atom": 0, "magnetic_order": "antiferromagnetic"}, "notes_on_the_results": {"notes": ["HSE06 gave no electronic permittivity. The response to a field didn't converge with the k-points of our usual mesh, and no finer one was run. So PBEsol stood in for HSE06, with a U of 2.4 eV on V. In our tests PBEsol+U's value was 8 to 34% above HSE06's in seven magnets, and 81% in one with a narrow gap, so it doesn't compare well with another crystal's in HSE06.", "The second strongest line, at 149 cm⁻¹, is 94% as strong as the strongest, so a small error could make them change places.", "The Born charges, as means over directions and each element's atoms, are 4.37 for La, 8.05 for Ti, 0.51 for V and −2.88 for S. A line's dipole needn't follow from the mean Born charges, since their principal values run from −0.05 to 1.27 for V and from −4.63 to −1.66 for S.", "The remaining notes are on the crystal's structure and ground state.", "Without a U, the gap in r²SCAN of a compound with moments on an open d shell can be several times too narrow."]}, "run_times": {"this_property": ["r²SCAN finite-difference Γ-point phonons with their ground state (20 atoms, 96 k-points, spin-polarised): 36 min on 16 vCPUs (Intel Xeon).", "r²SCAN single point with Berry-phase polarisation, 31 runs (20 atoms, 144 k-points, spin-polarised): 53 s to 3.2 min each on 16 vCPUs, summing to 60 min.", "HSE06 single point (20 atoms, 24 k-points, spin-polarised): 81 s on 16 vCPUs (Intel Xeon).", "HSE06 DFPT permittivity and Born charges with their ground state (20 atoms, 24 k-points, spin-polarised): 36 min on 32 vCPUs (Intel Xeon).", "PBEsol+U single point, 4 runs (20 atoms, spin-polarised): from 18 s (12 k-points, light settings) to 44 s (24 k-points) on 4 vCPUs (Intel Xeon), summing to 1.9 min.", "PBEsol+U single point (20 atoms, 96 k-points, spin-polarised): 30 s on 16 vCPUs (Intel Xeon).", "PBEsol+U search for the lowest filling of the orbitals, 2 runs (20 atoms, 8 k-points, spin-polarised, light settings): 21 to 80 s each on 4 vCPUs (Intel Xeon).", "PBEsol+U single point with band energies, 2 runs (20 atoms, 96 k-points, spin-polarised): 79 s (bands at 202 k-points) and 3.4 min (bands at 92 k-points) on 16 vCPUs (Intel Xeon).", "PBEsol+U DFPT permittivity and Born charges with their ground state (20 atoms, 96 k-points, further k-points of its own for the field's response, spin-polarised): 8.9 min on 16 vCPUs (Intel Xeon).", "Together these used 49 vCPU-hours."]}}